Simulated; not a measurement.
{"formula": "CaGe2O5", "space_group": "P-1", "property": "self-trapping of a carrier as a small polaron", "of": {"carrier": "electron"}, "method": {"name": "r²SCAN supercell at one k-point, searched from several distortions in PBEsol, with the carrier's self-interaction avoided by taking its energy from an orbital of the distorted, neutral cell and its forces from a run with a twentieth of it, and corrected for the cell's size", "program": "VASP 6.6.1, with our DFT code for the permittivities, and pydefect 0.10.1 for the correction", "known_error": "In 34 cases in oxides and halides, of which only three were free holes, it agreed with measurement on whether a carrier traps itself."}, "notes": ["A starting distortion around a single atom was calculated for Ge, and for no other element.", "Only a few of the crystal's bonds and sites were distorted, so a trap elsewhere isn't ruled out.", "The remaining notes are on the crystal's structure and ground state.", "The gap in r²SCAN is typically 20 to 30% too narrow, by our tests."], "caution": "Some of these results are doubtful; see the notes after them.", "structure": {"cell": {"a": 5.424, "b": 5.536, "c": 6.882, "alpha": 105.19, "beta": 101.96, "gamma": 106.73}, "sites": [["Ca", "2i", 0.3387, 0.6807, 0.2308], ["Ge", "1a", 0, 0, 0], ["Ge", "1b", 0, 0, 0.5], ["Ge", "2i", 0.3113, 0.6807, 0.7421], ["O", "2i", 0.068, 0.9299, 0.2459], ["O", "2i", 0.0787, 0.6851, 0.8849], ["O", "2i", 0.2597, 0.3571, 0.5812], ["O", "2i", 0.3, 0.8867, 0.589], ["O", "2i", 0.3777, 0.2346, 0.0656]], "relaxed_in": "r²SCAN", "starting_structure": "a measured one from the Crystallography Open Database"}, "values": {"trapping_energy_eV": 0.0}, "ground_state": {"method": "r²SCAN", "program": "our DFT code", "energy_above_hull_meV_per_atom": 0, "magnetic_order": "none"}, "notes_on_the_results": {"notes": ["The supercell has 80 atoms, and its images lie 9.9 Å apart. In that cell, at one mean-value k-point, away from Γ, VASP relaxed four starting distortions with PBEsol, in which none bound the electron, and then the likeliest that hadn't stayed localised with r²SCAN. In r²SCAN, at that k-point, the undistorted cell's lowest empty orbital is 54% on O and 43% on Ge, counting only what lies within spheres about the atoms, which would miss much of it if it is s-like.", "No self-trapped electron was found. Held on a single Ge (one with 6 O neighbours), it costs 0.72 eV more than a free electron at the conduction-band bottom, and is on the verge of spreading out. So the trapping energy is given as 0. A large polaron, wider than the cell, isn't ruled out.", "Another form of this crystal is 2 meV per atom lower, so this one may be unstable to a distortion that this supercell can't hold."]}, "run_times": {"this_property": ["Our DFT code, r²SCAN single point (16 atoms, 60 k-points): 7 s on 4 vCPUs (AMD EPYC).", "Our DFT code, r²SCAN DFPT Γ-point phonons, permittivity and Born charges with their ground state (16 atoms, 60 k-points, 60-point k-mesh for the density and further k-points of its own for the field's response): 38 s on 16 vCPUs (AMD EPYC).", "pydefect, finite-size charge corrections, 4 runs: 3 to 4 s each on 4 vCPUs, summing to 15 s."]}}